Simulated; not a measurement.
{"formula": "SrMnI4", "space_group": "C2/m", "property": "orbital make-up of the electronic states", "method": {"name": "r²SCAN+U+rVV10 (U = 1.7 eV on Mn), with Löwdin's projections of the states", "program": "our DFT code", "known_error": "In our tests on eleven compounds of Cr to Ni, VASP's U, which acts on other orbitals than our DFT code's, gave the d states 1 to 9 points more of the valence edge, in one made the lowest empty state another band's, and moved the d states' centre up by up to 0.4 eV and the anion's p down by up to 0.6 in the five where those were compared, while another choice of orbitals often changes a share by 10 to 60% of itself."}, "notes": ["Our DFT code projects the states on free atoms' orbitals, made orthogonal by Löwdin's method, and our own script averages over energy, so counts and shares are approximate.", "A shell's centre is the mean energy of the middle 80% of its filled states, over all its element's atoms, and its marks are the means around their 10% and 90% points. Its count includes its share of the bonds, so a formally empty shell has one too.", "Energies are from the valence-band top, and states are counted down to −12 eV, or −17 for I 5p. A shell may have gaps between its marks, so its centre is a mean and needn't be a level. Weight in a distant band can pull a mark far out, and the centre too.", "The U lowers the filled states of the shell that it acts on and raises the empty ones, so these figures depend on its size.", "The shares of the highest filled and the lowest empty state are means over any states that are degenerate with them. Those within 0.3 eV can differ, since a flatter band nearby can outweigh that state.", "The rest of the states lies in shells that aren't named, such as most elements' outer s, or in no orbital, as between the atoms. Most metals' empty p shells aren't projected on, so their neighbours' counts and shares take in part of that weight.", "The empty d shell of Sr is projected on for the shares, and not for the counts.", "The d shell of Sr is wide enough to take in part of the neighbours' states, so its weight in the filled states can be too high.", "These states are calculated without spin–orbit coupling, which would split I 5p.", "The remaining notes are on the crystal's structure and ground state.", "In our tests on five chlorides and bromides, the gap in r²SCAN with a U was up to 1.5 eV too narrow.", "With spin–orbit coupling a gap in r²SCAN+U+rVV10 is usually too narrow, so it needn't be nearer the real one than the gap without.", "r²SCAN+U+rVV10 can choose the wrong magnetic order, or give one to a crystal that really has none."], "structure": {"cell": {"a": 15.754, "b": 4.402, "c": 7.808, "beta": 118.48}, "sites": [["Sr", "2a", 0, 0, 0], ["Mn", "2d", 0, 0.5, 0.5], ["I", "4i", 0.1225, 0, 0.7614], ["I", "4i", 0.3728, 0, 0.6761]], "relaxed_in": "r²SCAN+U+rVV10 (U = 1.7 eV on Mn)", "starting_structure": "a calculated one from the Alexandria database"}, "values": {"filled_shells": {"Mn 3d": {"electrons_per_atom": 5.3, "centre_eV": -3.74, "lower_mark_eV": -4.0, "upper_mark_eV": -1.9}, "I 5p": {"electrons_per_atom": 5.6, "centre_eV": -1.45, "lower_mark_eV": -2.8, "upper_mark_eV": -0.4}}, "shares_within_0.3_eV_of_the_valence_band_top_percent": {"I 5p": 88, "Mn 3d": 9, "Sr 4d": 1, "the rest": 1}, "shares_within_0.3_eV_of_the_conduction_band_bottom_percent": {"Mn 3d": 63, "Sr 4d": 14, "I 5p": 3, "the rest": 19}, "shares_of_the_highest_filled_state_percent": {"I 5p": 87, "Mn 3d": 11, "Sr 4d": 1}, "shares_of_the_lowest_empty_state_percent": {"Mn 3d": 70, "Sr 4d": 10, "I 5p": 1, "the rest": 18}}, "ground_state": {"method": "r²SCAN+U+rVV10", "program": "our DFT code", "energy_above_hull_meV_per_atom": 43, "magnetic_order": "antiferromagnetic"}, "run_times": {"this_property": ["Our DFT code, r²SCAN+U+rVV10 single point with density of states, 2 runs (12 atoms, 6×6×6 k-mesh, 13×13×13 k-mesh for the density of states, spin-polarised): 6.0 to 6.6 min each on 16 vCPUs (Intel Xeon).", "Of these, the runs added for the analysis of the shells (methods run: r²SCAN+U+rVV10) used 1.8 vCPU-hours.", "Of these, the runs added for the analysis of the band edges (methods run: r²SCAN+U+rVV10) used 96 vCPU-minutes.", "A calculation may also rest on runs that weren't added for it."]}}